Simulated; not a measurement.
{"formula": "Zn2Si2AsP3", "space_group": "C2", "property": "point defect", "of": {"defect": "O on P's site", "site": ["P", "4c", 0.2499, 0.7595, 0.268]}, "method": {"name": "r²SCAN supercell at one k-point, searched from several starting structures in PBEsol, corrected for its size, and set against HSE06's band edges", "program": "VASP 6.6.1, with our DFT code for the band edges and the permittivity, and pydefect 0.10.1 for the correction", "known_error": "Twenty donors' levels were 0.15 eV from measured ones on average, but the seven deeper than 0.1 eV were 0.4 off and the worst 1.4; formation energies were 0.5 eV off for Schottky and Frenkel pairs, nearly all in halides, and a like calculation of neutral oxygen vacancies was 0.8 eV off."}, "notes": ["O₂ is taken as no richer than at 1000 K and 1 bar, and all else is at 0 K.", "Only the nearest neighbours are listed, so longer bonds may be left out.", "The remaining notes are on the crystal's structure and ground state.", "The gap in r²SCAN is typically 20 to 30% too narrow, by our tests."], "caution": "Some of these results are doubtful; see the notes after them.", "structure": {"cell": {"a": 11.867, "b": 5.424, "c": 5.443, "beta": 116.99}, "sites": [["Zn", "4c", 0.1287, 0, 0.8704], ["Si", "4c", 0.1269, 0.5136, 0.3824], ["As", "2a", 0, 0.2698, 0], ["P", "2b", 0, 0.7427, 0.5], ["P", "4c", 0.2499, 0.7595, 0.268]], "relaxed_in": "r²SCAN", "starting_structure": "a calculated one from the Materials Project"}, "values": {"host_band_gap_eV": 1.9, "stable_charges": [1, -1], "transition_levels": [{"charges": "+1/-1", "above_valence_band_eV": 1.45, "below_conduction_band_eV": 0.45}], "formation_energy_with_fermi_level_at_valence_band_top_eV": {"+1": 1.07, "0": 2.73, "-1": 3.98}, "formation_energy_with_fermi_level_in_mid_gap_eV": 2.02, "growth_for_these_energies": {"favours_the_defect": "most", "chemical_potentials_from_elements_at_0_K_eV": {"O": -4.53, "P": -0.8}, "in_equilibrium_with": ["elemental Zn", "solid ZnSiAs₂ from the Materials Project", "solid SiO₂ from the Materials Project"]}, "capture_of_a_carrier": {"charge_before": -1, "captures": "hole", "zero_phonon_line_eV": 1.25, "relaxation_energy_eV": 0.66, "mean_phonon_energy_meV": 20, "huang_rhys_factor": 32.6, "classical_barrier_to_nonradiative_capture_eV": 0.13, "emission_peak_if_radiative_eV": 0.59, "emission_width_at_300_K_eV": 0.45}}, "ground_state": {"method": "r²SCAN", "program": "our DFT code", "energy_above_hull_meV_per_atom": 4, "magnetic_order": "none"}, "notes_on_the_results": {"notes": ["Charges from +1 to −1 were calculated, in a supercell of 48 atoms whose images lie 10.1 Å apart. There, at one k-point, VASP relaxed ten defect structures with PBEsol, and then, with r²SCAN, the best at each charge that the defect held. A relaxation stops, often at its first step in the second functional, once it is predicted to gain under 4 meV more in the first or 8 meV in the second, and that gain is counted. One that runs out of steps may have up to 50 meV left. The size correction (after Kumagai and Oba) uses a static permittivity of 11.5 to 11.6 by axis. Of two sites it is on the one that is lowest at a charge of +1, by 0.06 eV in PBEsol. Its other charges were started only there, and on another site its levels may differ.", "Aligned by the mean electrostatic potential, HSE06's valence-band top lies 0.30 eV below r²SCAN's, and its conduction-band bottom 0.10 eV above r²SCAN's, whose gap is 1.50 eV with the supercell's settings. Unless it is said below, a deep level stays put while those edges move, so its depth changes by that edge's shift.", "The level (+1/−1) takes more than one electron at once (negative U), and there the charge 0 lies 0.20 eV higher.", "At a charge of +1, it has 2 Si at 1.70 Å, where P had 2 Si at 2.26 Å and 2 Zn at 2.37 Å, and lies 0.8 Å off the site. At a charge of −1, it has 1 Si at 1.63 Å and 2 Zn at 2.05 to 2.17 Å, where P had 2 Si at 2.26 Å and 2 Zn at 2.37 Å, and lies 0.9 Å off the site.", "These energies put the crystal 4 meV per atom above its competing phases, which is within the functional's error, so the chemical potentials are those at which those phases coexist.", "At a charge of −1 the defect can capture a hole from the valence-band top, which frees 1.25 eV. The atoms then move, by 6.0 amu^½ Å in mass-weighted distance, and give 0.66 eV to phonons, so the emission peaks at 0.59 eV. Of that relaxation, 0.02 eV is the correction for the cell's size, mostly for the ions' polarisation beyond it. The motion and its forces are only those within the cell. By the forces that set off that motion, the phonons' mean energy is 20 meV, and so the Huang–Rhys factor is 33. That makes the band 0.27 eV wide at half its height in the cold, and 0.45 eV at 300 K. The two states' parabolas cross 0.13 eV up, which is the classical barrier to capture without light. Any error in HSE06's gap passes into these energies. This capture is at the level (0/−1), 1.25 eV above the valence-band top and 0.65 eV below the conduction-band bottom. That isn't among the levels above, since the state at a charge of 0 misses being stable by 0.20 eV where it comes nearest. In that state, with one unpaired electron and 50% of the atoms' spin on one Si, it has 1 Si at 1.67 Å and 2 Zn at 2.11 to 2.17 Å, where P had 2 Si at 2.26 Å and 2 Zn at 2.37 Å, and lies 0.6 Å off the site. Stiff modes rule the phonons' mean energy, so the Huang–Rhys factor is a lower bound. In our tests in GaN, this method's emission peaks were 0.15 to 0.9 eV too low.", "These further numbers aren't settled. At a charge of 0 the search for a trapped electron found one that is bound by 0.07 eV, but only 24% of it lies on its leading atom. The distortion that traps the electron costs 0.89 eV, so that its light would peak at 0.94 eV."]}, "run_times": {"this_property": ["Our DFT code, r²SCAN single point (8 atoms, 60 k-points): 5 s on 4 vCPUs (Intel Xeon).", "Our DFT code, HSE06 single point with band energies (8 atoms, 5×5×5 k-mesh, bands at 3 k-points): 59 s on 16 vCPUs (Intel Xeon).", "Our DFT code, r²SCAN single point with band energies (8 atoms, 128 k-points, bands at 4 k-points): 8 s on 4 vCPUs (Intel Xeon).", "Our DFT code, r²SCAN DFPT Γ-point phonons, permittivity and Born charges with their ground state (8 atoms, 128 k-points, 320-point k-mesh for the field's response in a reduced basis): 3.0 min on 16 vCPUs (Intel Xeon).", "pydefect, finite-size charge corrections, 13 runs: 2 s each on 4 vCPUs, summing to 26 s.", "Its runs, timed or not, include those on the perfect crystal, and any on an element, but not those behind its hull of competing phases."]}}